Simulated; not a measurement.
{"subject": "Diffusion of one Re adatom on Al(110)", "series": ["Adatoms on Al(110), in which the adatom changes", "Re adatoms on metals' fcc (110) faces, in which the substrate's metal changes"], "substrate": "The cell has Al₈₄ and one adatom, in 11.28 × 11.97 Å at 90°, and is 24.0 Å high. It was cut from the fcc crystal (a = 3.990 Å in r²SCAN+rVV10), with close-packed rows along x, and its lowest 36 atoms are held. The clean slab was relaxed in each semilocal method, also from one random shake, which found nothing lower by over 0.02 eV. No other reconstruction was tried, whatever the real face does.", "method": {"r²SCAN+rVV10": "Plane-wave PAW in our DFT code, with a cutoff of 450 eV (the middle of a smooth one), 3 × 3 k-points centred on Γ, Gaussian smearing of 0.15 eV extrapolated to zero, and a dipole correction. Spin is collinear, with a free moment. Each site and saddle is converged to 0.03 eV/Å on DFT's own forces, and each saddle's DFT curvature along its path is negative or nearly zero, unless a doubt says otherwise. Forces had an SCF tolerance of 1e-6 eV an atom, which is looser than the default. Each energy had the default, and the program's search for lower electronic states.", "PBEsol": "Converged in the same way at its own lattice constant (+0.6%), with a cutoff of 420 eV. Its points began at r²SCAN+rVV10's, and it had no search of its own for other sites or paths.", "RPBE": "Converged in the same way at its own lattice constant (+1.9%), with a cutoff of 420 eV. Its points began at r²SCAN+rVV10's, and it had no search of its own for other sites or paths.", "search": "The learned potential PET-MAD-S v1.6.0, corrected to this case's 31 r²SCAN+rVV10 points, proposed the structures. From 7 unlike places it found 2 sites and traced 8 paths between sites. Exchange with the surface's atoms isn't covered. Every energy here is DFT's, but which sites a saddle joins, and the stability of each point in other directions, rest on that corrected potential.", "left_out": "The energies have no zero-point or thermal part, and no spin–orbit coupling. The cell is neutral, and the surface has no defects but those named."}, "known_errors": ["Against 87 measured barriers on flat faces, mostly of metals, r²SCAN+rVV10's median error is 26% (0.08 eV), more often too high than too low, which misses our mark of 20%. Between cases that share an adatom or a substrate and differ by over 0.1 eV, it has the right order in 169 of 186 pairs, with a mean error of 47% of the mean difference. The measurements have errors too, and those of different laboratories sometimes differ severalfold. On the 67 that all three have, the median errors are 25% in r²SCAN+rVV10, 26% in PBEsol and 19% in RPBE.", "Against 26 measured adsorption energies of metal atoms, nearly all on metals, r²SCAN+rVV10's median error is 26% (0.53 eV; always guessing the measured median gives 15%), and it binds too strongly in 21. That misses our mark of 10%.", "A harder search from other starts, begun on another potential, was made for 24 random cases of this sort. It changed none of 31 barriers by over 0.03 eV, and 2 more had a value in only one of the searches. Rearranged structures are only met by chance, and it met one over 0.1 eV below the usual search's lowest in 1 of those cases. In one its lowest site was 1.6 eV (20%) higher.", "In 15 random cases on flat metals, two more layers with a finer k-mesh and more vacuum changed barriers by a mean of 0.01 eV (2% of their mean size) and at most 0.03 eV, and adsorption energies by a mean of 0.04 eV (1% or less of their mean size) and at most 0.14 eV. In 1 case the larger cell gave no barrier. In one more the two cells' lowest sites were unlike structures, 2.8 eV apart.", "In 11 random cases on flat metals, a wider cell changed barriers by a mean of 0.01 eV (3% of their mean size) and at most 0.07 eV, and adsorption energies by a mean of 0.04 eV (1% of their mean size) and at most 0.11 eV. In one more the two cells' lowest sites were unlike structures, 1.1 eV apart."], "meanings": "An adsorption energy is from the clean slab and the free atom, and is negative where the atom binds. A barrier for hopping is the highest saddle on the lowest route that was found from the adatom's lowest site to a copy of it, less that site's energy. A structure counts as rearranged, and not as a site, if an atom of the slab has left its place, or if the adatom lies over 2 Å below where it would touch the slab from above (by covalent radii).", "doubts": ["Some of these results are doubtful; see the notes after them."], "energies_eV": {"barrier for hopping, in the easiest direction": {"r²SCAN+rVV10": 2.532, "PBEsol": 2.675, "RPBE": 2.134}, "adsorption energy": {"r²SCAN+rVV10": -6.418, "PBEsol": -7.419, "RPBE": -5.903}, "adsorption energy in the rearranged structure": {"r²SCAN+rVV10": -7.662}}, "not_found": ["r²SCAN+rVV10 has no barrier for hopping in any other direction, as the paths that were tried lead down into a rearranged structure."], "agreement_between_methods": ["The barrier for hopping spans 0.541 eV among these 3 methods, or 22% of their mean size.", "The adsorption energy spans 1.516 eV among these 3 methods, or 23% of their mean size.", "They agree on the sign of each energy that more than one of them gives."], "second_code": "r²SCAN+rVV10 single points in VASP, on our DFT code's structures in that functional, at 600 eV and with its own PAW datasets, put the barrier for hopping in the easiest direction at 2.535 eV. That is +0.003 eV (+0%) from our DFT code's, and VASP's largest force on a free atom is 0.02 eV/Å.", "routes_in_r²SCAN+rVV10": {"barrier for hopping, in the easiest direction": "The route runs across the close-packed rows. On the corrected potential the route has 2 moves, of 1.4 and 2.6 Å, and advances by (0.0, 4.0) Å. At its highest saddle it is mostly the surface's atoms that move."}, "sites_and_saddles_in_r²SCAN+rVV10": {"lowest site": {"nearest_neighbours_A": "1 Al at 2.43, 1 Al at 2.52, 1 Al at 2.55, 1 Al at 2.56, 1 Al at 2.61, 1 Al at 2.72, 1 Al at 2.74, 1 Al at 2.75", "height_over_the_clean_slab's_outermost_atom_A": 0.13, "most_displaced_atom_of_the_slab": "Al, by 1.35 Å, with its neighbours 1 Re at 2.55, 1 Al at 2.69 Å", "adatom's_Hirshfeld_moment_muB": 0.0, "change_in_the_work_function_eV": 0.16, "atoms_around_the_adatom_A": "Re 0.00 0.00 0.00; Al 1.26 0.77 -1.92; Al -1.74 0.87 -1.59; Al -0.11 -2.49 0.51; Al -0.48 2.51 0.13; Al 2.32 -1.16 -0.22; Al -2.43 -1.20 -0.14; Al -0.26 -1.34 -2.37; Al 2.11 1.74 0.32; Al 1.31 -3.46 -1.56; Al -0.23 2.84 -2.95; Al -1.72 -3.48 -1.49"}, "saddle of the hop in the easiest direction": {"energy_over_the_lowest_site_eV": 2.532, "nearest_neighbours_A": "2 Al at 2.39, 2 Al at 2.40", "height_over_the_clean_slab's_outermost_atom_A": 1.84, "most_displaced_atom_of_the_slab": "Al, by 1.88 Å, with its neighbours 1 Re at 2.40 Å", "adatom's_Hirshfeld_moment_muB": 0.0, "change_in_the_work_function_eV": -0.13, "adatom's_rough_share_of_the_motion_along_the_path": 0.04, "atoms_around_the_adatom_A": "Re 0.00 0.00 0.00; Al -1.77 0.00 -1.62; Al 1.76 0.00 -1.62; Al -0.01 -2.05 -1.25; Al 0.00 2.05 -1.25; Al -2.80 -2.02 -3.13; Al 2.80 2.02 -3.13; Al -2.80 2.02 -3.13; Al 2.80 -2.02 -3.13; Al -1.38 0.00 -4.50"}, "other site 1": {"energy_over_the_lowest_site_eV": 0.126, "place": "0.6 Å from a hollow of the trough", "nearest_neighbours_A": "1 Al at 2.39, 2 Al at 2.48, 2 Al at 2.59, 1 Al at 2.60", "height_over_the_clean_slab's_outermost_atom_A": 0.63, "most_displaced_atom_of_the_slab": "Al, by 0.38 Å", "adatom's_Hirshfeld_moment_muB": 0.2, "cell's_moment_muB": 0.2, "change_in_the_work_function_eV": 0.11, "atoms_around_the_adatom_A": "Re 0.00 0.00 0.00; Al -0.68 0.00 -2.29; Al 0.91 -2.27 -0.42; Al 0.91 2.27 -0.42; Al -1.93 -1.65 -0.51; Al -1.93 1.65 -0.51; Al 2.04 0.00 -1.61; Al 0.80 -2.07 -3.42; Al 0.80 2.07 -3.42; Al -3.56 0.00 -2.10"}, "rearranged structure": {"energy_over_the_lowest_site_eV": -1.244, "nearest_neighbours_A": "1 Al at 2.51, 1 Al at 2.55, 1 Al at 2.56, 1 Al at 2.59, 1 Al at 2.60, 1 Al at 2.63, 1 Al at 2.67, 1 Al at 2.69", "height_over_the_clean_slab's_outermost_atom_A": -0.33, "most_displaced_atom_of_the_slab": "Al, by 2.45 Å, with its neighbours 1 Re at 2.55, 1 Al at 2.65, 1 Al at 2.71 Å", "adatom's_Bader_charge_e": -4.63, "adatom's_Hirshfeld_moment_muB": 0.0, "change_in_the_work_function_eV": 0.13, "atoms_around_the_adatom_A": "Re 0.00 0.00 0.00; Al -0.04 0.09 -2.51; Al 0.85 -1.86 1.51; Al -1.39 -1.96 -0.90; Al 1.36 2.03 -0.87; Al 1.35 -1.90 -1.15; Al -1.39 2.04 -0.89; Al -2.64 0.04 0.38; Al 2.66 -0.02 0.36; Al 2.81 0.10 -2.48; Al -2.87 0.08 -2.46; Al -0.14 -4.08 0.45; Al -0.04 4.11 0.37"}}, "clean_surface": {"work_function_eV": {"r²SCAN+rVV10": 4.03, "PBEsol": 4.01, "RPBE": 3.91}}, "free_atom": {"moment_muB": {"r²SCAN+rVV10": 5.0, "PBEsol": 5.0, "RPBE": 5.0}}, "notes_on_the_results": {"doubts": ["The search met a structure in which the atom has gone beneath the surface, or displaced or reacted with its atoms, and which is 1.24 eV lower in r²SCAN+rVV10. So any barriers are those of a metastable adatom, and the barrier to that structure, which wasn't calculated, may be lower.", "In r²SCAN+rVV10 a path between sites that is lower than the hop leads down into a rearranged structure, on the corrected potential. It wasn't counted as a hop, so the atom may well sink or react before it hops, and no rates are given.", "At the lowest site one of the slab's atoms has moved by 1.3 Å, so the adatom is partly embedded or the surface has buckled under it."]}, "run_times": ["r²SCAN+rVV10 relaxation of a bulk metal in our DFT code (1 atoms): 7 s on 8 vCPUs (AMD EPYC).", "r²SCAN+rVV10 relaxation of a clean slab in our DFT code (84 atoms): 137 s on 16 vCPUs (AMD EPYC).", "search for sites and paths on the learned potential PET-MAD-S v1.6.0 (85 atoms): 1,340 s on 8 vCPUs (Intel Xeon).", "r²SCAN+rVV10 single points that steer the search in our DFT code, 8 runs (85 atoms): 13 to 22 s each on one H100.", "search for sites and paths on the learned potential PET-MAD-S v1.6.0, corrected to the DFT points so far, 3 runs (85 atoms): 372 to 1,163 s each on 8 vCPUs (AMD EPYC, Intel Xeon).", "r²SCAN+rVV10 points that settle a minimum, and its search for lower states, in our DFT code, 3 runs (85 atoms): 32 to 41 s each on one H100.", "r²SCAN+rVV10 points that settle a saddle, and its search for lower states, in our DFT code, 3 runs (85 atoms): 40 to 86 s each on one H100.", "r²SCAN+rVV10 single point of a clean slab, with the search for lower states, in our DFT code (84 atoms): 140 s on 16 vCPUs (AMD EPYC).", "r²SCAN+rVV10 states of a free atom in our DFT code (1 atoms): 34 s on 8 vCPUs (AMD EPYC).", "PBEsol relaxation of a bulk metal in our DFT code (1 atoms): 5 s on 8 vCPUs (AMD EPYC).", "PBEsol relaxation of a clean slab in our DFT code, 2 runs (84 atoms): 12 to 55 s each on 16 vCPUs (AMD EPYC).", "PBEsol single point of a clean slab, with the search for lower states, in our DFT code (84 atoms): 99 s on 16 vCPUs (AMD EPYC).", "PBEsol states of a free atom in our DFT code (1 atoms): 11 s on 8 vCPUs (AMD EPYC).", "PBEsol points that settle a minimum, and its search for lower states, in our DFT code, 2 runs (85 atoms): 26 to 30 s each on one H100.", "PBEsol points that settle a saddle, and its search for lower states, in our DFT code (85 atoms): 55 s on one H100.", "RPBE relaxation of a bulk metal in our DFT code (1 atoms): 6 s on 8 vCPUs (AMD EPYC).", "RPBE relaxation of a clean slab in our DFT code, 2 runs (84 atoms): 13 to 66 s each on 16 vCPUs (AMD EPYC).", "RPBE single point of a clean slab, with the search for lower states, in our DFT code (84 atoms): 122 s on 16 vCPUs (AMD EPYC).", "RPBE states of a free atom in our DFT code (1 atoms): 10 s on 8 vCPUs (AMD EPYC).", "RPBE points that settle a minimum, and its search for lower states, in our DFT code, 2 runs (85 atoms): 36 to 43 s each on one H100.", "RPBE points that settle a saddle, and its search for lower states, in our DFT code (85 atoms): 38 s on one H100."]}